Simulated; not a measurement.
{"formula": "AgGa4Te7", "space_group": "Pmn2_1", "property": "Bader charges", "method": {"name": "r²SCAN+rVV10, with Bader's analysis of the density", "program": "our DFT code", "known_error": "In our tests on over 100 crystals, our DFT code's and VASP's mean charges of an element differed by 0.01 e in the median, and by about 0.3 e at most, in perchlorates, where our DFT code's match a calculation with all the electrons."}, "notes": ["Sites are numbered by element in the order of the structure's list, and are given only where an element's atoms differ by 0.05 e or more.", "A Bader charge is not an oxidation state: in a salt it's usually smaller, and in an alloy it also counts how the atoms share the space.", "Our own script averages the atoms' charges, and gives any maximum of the density on a bond between two like atoms of a non-metal or metalloid to those atoms.", "The values leave out spin–orbit coupling.", "The remaining notes are on the crystal's structure and ground state.", "The ground state's band edges weren't searched for again with spin–orbit coupling, so its gap with that may be too wide. The ground state's two gaps alone don't show whether spin–orbit coupling has inverted the bands.", "r²SCAN+rVV10 can choose the wrong magnetic order, or give one to a crystal that really has none."], "caution": "The crystal's structure or ground state is in some doubt; see the notes after the results.", "values": {"mean_charges_e": {"Ag": 0.13, "Ga": 0.67, "Te": -0.4}, "charges_of_unlike_sites_e": {"Te1": -0.44, "Te2": -0.33, "Te3": -0.42, "Te4": -0.43}, "mean_basin_volumes_Å3": {"Ag": 30.1, "Ga": 18.2, "Te": 41.6}}, "structure": {"cell": {"a": 15.969, "b": 7.39, "c": 6.993}, "sites": [["Ag", "2a", 0, 0.1685, 0], ["Ga", "4b", 0.1285, 0.672, 0.0856], ["Ga", "4b", 0.2395, 0.8298, 0.5716], ["Te", "2a", 0, 0.8147, 0.9099], ["Te", "4b", 0.1061, 0.6543, 0.4531], ["Te", "4b", 0.1399, 0.355, 0.9149], ["Te", "4b", 0.2336, 0.1686, 0.4492]], "relaxed_in": "r²SCAN+rVV10", "starting_structure": "a calculated one from the Alexandria database"}, "ground_state": {"method": "r²SCAN+rVV10", "program": "our DFT code", "energy_above_hull_meV_per_atom": 105, "magnetic_order": "antiferromagnetic"}, "notes_on_the_results": {"notes": ["The basins leave out 5% of the cell, where the density is under 0.001 electrons per bohr³.", "The remaining notes are on the crystal's structure and ground state.", "In r²SCAN+rVV10, a gap as narrow as this crystal's is often half the real one, or less."]}, "run_times": {"this_property": ["Our DFT code, r²SCAN+rVV10 single point with Bader charges (48 atoms, 72 k-points, spin-polarised): 25 min on 32 vCPUs (Intel Xeon)."]}}